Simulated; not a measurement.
{"formula": "Fe2O3", "space_group": "R-3c", "property": "surface energy and band edges", "of": {"face": "(0 1 -1 2)", "termination": "O, with Fe at 0.35 Å beneath it as cut"}, "method": {"name": "r²SCAN+U (U = 2.5 eV on Fe) on a slab, with HSE06 for the band edges that are marked so", "program": "dft", "known_error": "Magnets with a gap are untested, and on ten faces of other crystals ionisation energies were on average 0.8 eV too low in r²SCAN and 0.4 eV off in HSE06, and up to 1.7 and 1.1 too low. No slab in those tests had a U."}, "notes": ["The slab was started in the crystal's magnetic order, and no other was tried at the face.", "The band edges are the crystal's own, and leave out the face's states in the gap.", "The moments are sizes, for each element's outermost atoms, however deep those lie. Each is within a sphere whose radius is about 0.4 of its atom's shortest bond, so a change in that bond at the face changes the value by that alone.", "The cut breaks 14.6 Fe–O (1.95 Å) bonds per nm², for the two new faces together.", "With a U, the d or f electrons at a face may have several states, and no other was sought.", "The slab is bare and stoichiometric. A learned potential (PET-OMat) chose its cut and starting positions, from which r²SCAN+U relaxed it, with its middle held. A reconstruction may have been missed.", "The remaining notes are on the crystal's structure and ground state.", "In our tests on oxides, the gap in r²SCAN with a U missed measured ones by 0.5 eV on average, and was about as often too wide as too narrow.", "r²SCAN+U can choose the wrong magnetic order, or give one to a crystal that really has none."], "values": {"surface_energy_J_per_m2": 1.32, "ionisation_energy_eV": 6.29, "electron_affinity_eV": 3.85, "ionisation_energy_hse06_eV": 6.93, "electron_affinity_hse06_eV": 3.52, "gap_at_face_eV": 2.26, "filled_surface_states_above_valence_top_eV": 0.18, "tensile_surface_stress_averaged_over_directions_N_per_m": 0.4, "outer_atoms_move_out_from_slab_middle_A": {"O": -0.06}, "moment_within_spheres_of_topmost_atoms_μB": {"Fe": 3.73}, "their_moment_within_spheres_in_the_crystal_μB": {"Fe": 3.89}}, "measured": ["The measured ionisation energy is 6.6 eV, by photoelectron spectroscopy, on a film (Lohaus et al., Nature Communications, 2018).", "A measured value depends on the face, and on how clean and flat the surface was.", "Measured on Fe2O3 (α, R-3c): electron affinity 4.5 eV.", "Measured on Fe2O3 (hematite (alpha, corundum type), R-3c): ionisation energy 6.6 eV (film, photoelectron spectroscopy).", "Measured on Fe2O3 (R-3c): mean surface energy 1.357 J/m².", "Measured on Fe2O3 (R-3c): mean surface energy 1.35 J/m² (300 K)."], "structure": {"cell": {"a": 5.048, "c": 13.784}, "sites": [["Fe", "12c", 0, 0, 0.145], ["O", "18e", 0.3055, 0, 0.25]], "relaxed_in": "r²SCAN+U (U = 2.5 eV on Fe)", "starting_structure": "a measured one from the Crystallography Open Database", "slab": {"atoms": 50, "thickness_A": 18.5, "surface_cell": {"a": 5.05, "b": 5.44, "gamma": 90.0}}}, "ground_state": {"method": "r²SCAN+U", "program": "dft", "energy_above_hull_meV_per_atom": 0, "magnetic_order": "antiferromagnetic"}, "run_times": {"this_property": ["The learned potential PET-OMat, first guess at the structure, which DFT may not use (10 atoms): 11 s on 4 vCPUs (Intel Xeon).", "The learned potential PET-OMat, screening and relaxations of candidate slabs, 3 runs (at most 96 atoms): from 41 s (1 face) to 2.3 min (13 faces) on 16 vCPUs (Intel Xeon), summing to 3.7 min.", "r²SCAN+U relaxation in a fixed cell, 6 runs (spin-polarised, cell with vacuum): from 52 s (30 atoms, 16 k-points, 7 steps) to 3.5 min (50 atoms, 12 k-points, 5 steps) on 16 vCPUs, summing to 12 min.", "r²SCAN+U single point, 7 runs (spin-polarised, cell with vacuum): from 13 s (30 atoms, 9 k-points) to 1.8 min (50 atoms, 16 k-points) on 16 vCPUs, summing to 5.6 min.", "r²SCAN+U single point, 5 runs (spin-polarised): from 33 s (10 atoms, 96 k-points) to 98 s (30 atoms, 16 k-points, cell with vacuum) on 4 vCPUs, summing to 4.4 min.", "r²SCAN+U single point with band energies, 3 runs (50 atoms, 16 k-points, spin-polarised, cell with vacuum): from 65 s (bands at 14 k-points) to 2.4 min (bands at 38 k-points) on 16 vCPUs (AMD EPYC), summing to 5.8 min.", "r²SCAN+U single point with band energies (10 atoms, 4×4×4 k-mesh, bands at 1 k-point, spin-polarised): 10 s on 4 vCPUs (AMD EPYC).", "HSE06 single point with band energies (10 atoms, 4×4×4 k-mesh, bands at 3 k-points, spin-polarised): 45 s on 16 vCPUs (Intel Xeon).", "HSE06 single point, 3 runs (30 atoms, 9 k-points, spin-polarised, cell with vacuum): 6.3 to 15 min each on 16 vCPUs, summing to 29 min.", "Together these used 16 vCPU-hours.", "These runs were for 3 cuts of its faces together."]}}